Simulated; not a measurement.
{"formula": "Ca2TiPt3Ge4", "space_group": "P-4m2", "property": "orbital make-up of the electronic states", "method": {"name": "r²SCAN, with Löwdin's projections of the states", "program": "our DFT code", "known_error": "In our tests on 61 crystals, our DFT code and VASP agreed within 0.05 eV on a centre and 1 point on a share nine times in ten, but another choice of orbitals often changes a share by 10 to 60% of itself, and typically moves a centre by 0.1 eV, or by 0.3 for an early metal's d and 0.7 for a metal's p."}, "notes": ["Our DFT code projects the states on free atoms' orbitals, made orthogonal by Löwdin's method, and our own script averages over energy, so counts and shares are approximate.", "A shell's centre is the mean energy of the middle 80% of its filled states, over all its element's atoms, and its marks are the means around their 10% and 90% points. Its count includes its share of the bonds, so a formally empty shell has one too.", "Energies are from the Fermi level, and states are counted down to −12 eV, or −17 for Ti 3d, Ge 4s and Ge 4p. A shell may have gaps between its marks, so its centre is a mean and needn't be a level. Weight in a distant band can pull a mark far out, and the centre too.", "Densities of states are of both spins, and are converged to about 5%, except beside narrow peaks and in dips. Those at the Fermi level are averaged over about 0.1 eV, so beside a steep edge they take in its tail.", "The rest of the states lies in shells that aren't named, such as most elements' outer s, or in no orbital, as between the atoms. Most metals' empty p shells aren't projected on, so their neighbours' counts and shares take in part of that weight.", "The empty d shell of Ca is projected on for the shares, and not for the counts.", "The d shell of Ca is wide enough to take in part of the neighbours' states, so its weight at the Fermi level can be too high.", "These states are calculated without spin–orbit coupling, which would split Pt 5d."], "values": {"filled_shells": {"Ti 3d": {"electrons_per_atom": 2.9, "centre_eV": -1.55, "lower_mark_eV": -5.1, "upper_mark_eV": -0.3}, "Pt 5d": {"electrons_per_atom": 9.0, "centre_eV": -3.84, "lower_mark_eV": -5.6, "upper_mark_eV": -1.8}, "Ge 4s": {"electrons_per_atom": 1.5, "centre_eV": -8.89, "lower_mark_eV": -11.2, "upper_mark_eV": -2.7}, "Ge 4p": {"electrons_per_atom": 3.1, "centre_eV": -3.36, "lower_mark_eV": -6.6, "upper_mark_eV": -0.6}}, "states_at_the_fermi_level_per_eV_per_atom": 0.41, "mean_states_per_eV_per_atom_in_ranges_from_the_fermi_level": {"−1.5 to 0 eV": 0.58, "−0.3 to 0 eV": 0.47, "0 to 0.3 eV": 0.39, "0 to 1.5 eV": 0.46}, "shares_at_the_fermi_level_percent": {"Ge 4p": 30, "Ti 3d": 26, "Pt 5d": 21, "Ca 3d": 10, "Ge 4s": 5, "the rest": 8}, "states_at_the_fermi_level_per_eV_per_atom_of_its_element": {"Ca 3d": 0.2, "Ti 3d": 1.05, "Pt 5d": 0.29, "Ge 4s": 0.055, "Ge 4p": 0.31}}, "structure": {"cell": {"a": 4.163, "c": 10.929}, "sites": [["Ca", "2g", 0, 0.5, 0.251], ["Ti", "1a", 0, 0, 0], ["Pt", "1b", 0.5, 0.5, 0], ["Pt", "2g", 0, 0.5, 0.6278], ["Ge", "1c", 0.5, 0.5, 0.5], ["Ge", "1d", 0, 0, 0.5], ["Ge", "2g", 0, 0.5, 0.8583]], "relaxed_in": "r²SCAN", "starting_structure": "a calculated one from the Alexandria database"}, "ground_state": {"method": "r²SCAN", "program": "our DFT code", "energy_above_hull_meV_per_atom": 81, "magnetic_order": "none"}, "notes_on_the_results": {"notes": ["Within 1.5 eV of the Fermi level the density of states, per eV and atom and averaged over about 0.1 eV, is highest (0.72) at the upper end of that range. Within 1.5 eV of the Fermi level it is lowest (0.34) at +1.25 eV."]}, "run_times": {"this_property": ["Our DFT code, r²SCAN single point with density of states, 2 runs (10 atoms, 324 k-points, 1,536-point k-mesh for the density of states): 31 to 34 s each on 16 vCPUs (AMD EPYC).", "Of these, the runs added for the analysis of the shells (methods run: r²SCAN) used 8.3 vCPU-minutes.", "Of these, the runs added for the analysis of the Fermi level (methods run: r²SCAN) used 9.1 vCPU-minutes.", "A calculation may also rest on runs that weren't added for it."]}}